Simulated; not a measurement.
{"formula": "Ca12Zn5In", "space_group": "Immm", "property": "surface energy and work function", "of": {"face": "(1 0 1)", "terminations": ["In, with Zn at 0.86 Å beneath it as cut", "Zn, with Ca at 0.12 Å beneath it as cut"]}, "method": {"name": "r²SCAN on a slab", "program": "dft", "known_error": "In our r²SCAN tests on four faces of Fe and Ni, work functions were 0.25 to 1.0 eV too low, and Fe's mean surface energy matched measurement; other magnets' are untested."}, "notes": ["The slab was started in the crystal's magnetic order, and no other was tried at the face.", "The surface stress is rough: in our test on one face of a metal, it went from 0.8 to 1.9 N/m with the mesh and the thickness.", "The cut breaks 15.8 Ca–Ca (3.71 to 4.08 Å), 7.9 Ca–In (3.42 to 3.96 Å), 5.3 Ca–Zn (3.15 Å) and 1.3 Zn–Zn (2.56 Å) bonds per nm², for the two new faces together.", "The slab's two sides differ, so its energy and stress are their means, and any pair of numbers is in the order of the terminations.", "The slab is bare and stoichiometric. A learned potential (PET-OMat) chose its cut and starting positions, from which r²SCAN relaxed it, with its middle held. A reconstruction may have been missed, and no other thickness was tried.", "The remaining notes are on the crystal's structure and ground state.", "r²SCAN can give a metal moments that are too large, or that the real one lacks, and can choose the wrong order."], "caution": "Some of these results are doubtful; see the notes after them.", "values": {"mean_surface_energy_J_per_m2": 0.65, "work_function_eV": [3.4, 3.01], "mean_tensile_surface_stress_averaged_over_directions_N_per_m": 0.0, "outer_atoms_move_out_from_slab_middle_A": [{"In": -0.51}, {"Zn": -0.16}]}, "structure": {"cell": {"a": 9.938, "b": 10.338, "c": 10.879}, "sites": [["Ca", "8l", 0, 0.1891, 0.2424], ["Ca", "8m", 0.3018, 0, 0.3327], ["Ca", "8n", 0.2792, 0.1808, 0], ["Zn", "2a", 0, 0, 0], ["Zn", "4g", 0, 0.3471, 0], ["Zn", "4j", 0.5, 0, 0.1178], ["In", "2c", 0.5, 0.5, 0]], "relaxed_in": "r²SCAN", "starting_structure": "a calculated one from the Alexandria database", "slab": {"atoms": 36, "thickness_A": 14.7, "surface_cell": {"a": 9.0, "b": 9.0, "gamma": 70.1}}}, "ground_state": {"method": "r²SCAN", "program": "dft", "energy_above_hull_meV_per_atom": 14, "magnetic_order": "ferromagnetic", "kind_of_order_is_decided_in_this_method": false}, "notes_on_the_results": {"notes": ["Another cut of this face, which the learned potential puts about as low or lower, wasn't calculated to the end or failed a check.", "The remaining notes are on the crystal's structure and ground state.", "The magnetic order is undecided, since no order with opposed spins was tried."]}, "run_times": {"this_property": ["The learned potential PET-OMat, first guess at the structure, which DFT may not use (18 atoms): 9 s on 4 vCPUs (AMD EPYC).", "The learned potential PET-OMat, screening and relaxations of candidate slabs, 3 runs (at most 96 atoms): from 83 s (1 face) to 3.5 min (13 faces) on 16 vCPUs, summing to 7.0 min.", "r²SCAN relaxation in a fixed cell, 7 runs (spin-polarised, cell with vacuum): from 4.2 min (54 atoms, 16 k-points, 5 steps) to 28 min (72 atoms, 15 k-points, 7 steps) on 16 vCPUs, summing to 1.7 h.", "r²SCAN single point, 11 runs (spin-polarised): from 3.3 min (18 atoms, 441 k-points) to 47 min (72 atoms, 28 k-points, cell with vacuum) on 16 vCPUs, summing to 2.4 h.", "Together these used 67 vCPU-hours.", "These runs were for 6 cuts of its faces together."]}}